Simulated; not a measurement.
{"formula": "Na2Sm2Ti3O10", "space_group": "I4/mmm", "property": "dielectric response", "method": {"name": "r²SCAN perturbation theory, at 0 K", "program": "our DFT code", "known_error": "In our tests against measurements, in r²SCAN, electronic permittivities under 5, in transition metals' compounds, were typically 10% off (4 crystals); in oxides with 4f in the core, three electronic ones were within 7%."}, "notes": ["The indices and the reflectance, at normal incidence, hold well below the gap and above the vibrations, and the polarisability is by Clausius and Mossotti's relation. A single permittivity is a mean over directions, and the single index and the reflectance follow from the mean electronic permittivity. The principal indices are listed lowest first, and the birefringence is their spread.", "Tensors have x along a and y in the plane of a and b, and a Born tensor is that of the atom at its site's listed position, with a row for each direction of the field. An element's sites are numbered in the structure's order.", "The listed frequencies are harmonic, at Γ and transverse, with each degenerate set given once, and a negative one is imaginary. Stability away from Γ wasn't calculated.", "The remaining notes are on the crystal's structure and ground state.", "Sm is calculated as trivalent, with its 4f electrons held in the core, so their moment and levels are left out. Its PAW file is pslibrary's, regenerated with an added f projector that was set by agreement with VASP.", "Sm's empty 4f level may really lie below the conduction band, and narrow the gap.", "The gap in r²SCAN is usually too narrow, unless a real 4f level lies inside it."], "caution": "Some of these results are doubtful; see the notes after them.", "structure": {"cell": {"a": 3.802, "c": 28.394}, "sites": [["Na", "4e", 0, 0, 0.288], ["Sm", "4e", 0, 0, 0.4247], ["Ti", "2a", 0, 0, 0], ["Ti", "4e", 0, 0, 0.1464], ["O", "4c", 0, 0.5, 0], ["O", "4e", 0, 0, 0.0674], ["O", "4e", 0, 0, 0.2079], ["O", "8g", 0, 0.5, 0.131]], "relaxed_in": "r²SCAN", "starting_structure": "a calculated one from the Materials Project"}, "values": {"static_permittivity": null, "electronic_permittivity": 4.6, "ionic_permittivity": null, "refractive_index": 2.15, "principal_refractive_indices": [2.041, 2.195, 2.195], "birefringence": 0.154, "reflectance_below_the_gap": 0.133, "electronic_polarisability_Å3_per_formula_unit": 26.7, "static_permittivity_tensor": null, "electronic_permittivity_tensor": [[4.82, 0, 0], [0, 4.82, 0], [0, 0, 4.17]], "born_charges_e": [{"site": "Na", "mean": 1.26, "tensor": [[1.08, 0, 0], [0, 1.08, 0], [0, 0, 1.62]]}, {"site": "Sm", "mean": 3.88, "tensor": [[4.29, 0, 0], [0, 4.29, 0], [0, 0, 3.08]]}, {"site": "Ti1", "mean": 6.04, "tensor": [[6.79, 0, 0], [0, 6.79, 0], [0, 0, 4.55]]}, {"site": "Ti2", "mean": 5.12, "tensor": [[5.4, 0, 0], [0, 5.4, 0], [0, 0, 4.55]]}, {"site": "O1", "mean": -3.04, "tensor": [[-2.12, 0, 0], [0, -5.5, 0], [0, 0, -1.49]]}, {"site": "O2", "mean": -2.69, "tensor": [[-2.45, 0, 0], [0, -2.45, 0], [0, 0, -3.16]]}, {"site": "O3", "mean": -2.1, "tensor": [[-1.22, 0, 0], [0, -1.22, 0], [0, 0, -3.86]]}, {"site": "O4", "mean": -2.73, "tensor": [[-2.19, 0, 0], [0, -4.48, 0], [0, 0, -1.51]]}], "infrared_active_frequencies_cm-1": [-96, 56, 105, 147, 168, 175, 200, 230, 241, 285, 438, 494, 613, 635, 656, 855], "permittivity_that_each_adds": null, "other_optical_frequencies_cm-1": [30, 93, 109, 128, 159, 208, 224, 242, 277, 290, 309, 311, 514, 614, 711, 902], "highest_polar_longitudinal_frequency_cm-1": 910}, "ground_state": {"method": "r²SCAN", "program": "our DFT code", "energy_above_hull_meV_per_atom": 46, "magnetic_order_without_4f_moments": "none"}, "notes_on_the_results": {"notes": ["The static permittivity is too unsure to count as a result. A vibration at Γ is imaginary, at 96i cm⁻¹, so in r²SCAN the crystal would distort, unless zero-point motion or heat holds it. The ions' response holds only at a minimum. Moving the atoms along the vibration at 96i cm⁻¹ would lower the space group to Imm2 or Fmm2, or further, depending on how its components are combined. From the electrons and the real vibrations alone, the static permittivity would be 43.8 in the plane of a and b and 15.3 along c, with a mean of 34.3. That leaves out a polar vibration that came out imaginary or at zero, so a real crystal's value may be far higher for a field along that vibration's dipole.", "The lowest optical vibration's kinetic energy is 73% O and 25% Sm, and the highest one's 75% O and 25% Ti.", "By site, the lowest vibration's kinetic energy is 61% O1, 25% Sm and 10% O2.", "The structure's symmetry forbids piezoelectricity."]}, "run_times": {"this_property": ["Our DFT code, r²SCAN DFPT Γ-point phonons, permittivity and Born charges with their ground state (17 atoms, 81 k-points, 400-point k-mesh for the field's response in a reduced basis): 12 min on 16 vCPUs (AMD EPYC)."]}}